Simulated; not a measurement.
{"formula": "La2SiO4Se", "space_group": "Pbcm", "property": "point defect", "of": {"defect": "V on La's site", "site": ["La", "4d", 0.3754, 0.5381, 0.25]}, "method": {"name": "r²SCAN supercell at one k-point, searched from several starting structures in PBEsol, corrected for its size, and set against HSE06's band edges", "program": "VASP 6.6.1, with our DFT code for the band edges and the permittivity, and pydefect 0.10.1 for the correction", "known_error": "Twenty-nine levels of Ti to Cu, nearly all in tetrahedral semiconductors, were 0.2 eV from measured ones on average, but both in gaps of over 3.5 eV were 0.8 too high; formation energies were 0.5 eV off for Schottky and Frenkel pairs, nearly all in halides, and a like calculation of neutral oxygen vacancies was 0.8 eV off."}, "notes": ["Only the nearest neighbours are listed, so longer bonds may be left out.", "The remaining notes are on the crystal's structure and ground state.", "The gap in r²SCAN is typically 20 to 30% too narrow, by our tests."], "caution": "Some of these results are doubtful; see the notes after them.", "structure": {"cell": {"a": 6.303, "b": 7.346, "c": 11.221}, "sites": [["La", "4c", 0.1067, 0.25, 0], ["La", "4d", 0.3754, 0.5381, 0.25], ["Si", "4c", 0.6114, 0.25, 0], ["O", "8e", 0.2341, 0.5789, 0.0325], ["O", "8e", 0.4529, 0.2313, 0.6154], ["Se", "4d", 0.0803, 0.8989, 0.25]], "relaxed_in": "r²SCAN", "starting_structure": "a calculated one from the Materials Project"}, "values": {"stable_charges": null, "transition_levels": null, "formation_energy_with_fermi_level_at_valence_band_top_eV": null, "formation_energy_with_fermi_level_in_mid_gap_eV": null}, "ground_state": {"method": "r²SCAN", "program": "our DFT code", "energy_above_hull_meV_per_atom": 0, "magnetic_order": "none"}, "notes_on_the_results": {"notes": ["Charges from +2 to −2 were calculated, in a supercell of 64 atoms whose images lie 9.7 Å apart. There, at one mean-value k-point, away from Γ, VASP relaxed 31 defect structures with PBEsol, and then, with r²SCAN, the best at each charge that the defect held. A relaxation stops, often at its first step in the second functional, once it is predicted to gain under 4 meV more in the first or 8 meV in the second, and that gain is counted. One that runs out of steps may have up to 50 meV left. The size correction (after Kumagai and Oba) uses a static permittivity of 16 to 32 by axis. Of two sites it is on the one that is lowest at a charge of +2, by 0.58 eV in PBEsol. Its other charges were started only there, and on another site its levels may differ.", "The band edges are HSE06's, by our DFT code, 3.8 eV apart. Aligned by the mean electrostatic potential, HSE06's valence-band top lies 0.29 eV below r²SCAN's, and its conduction-band bottom 0.53 eV above r²SCAN's, whose gap is 2.93 eV with the supercell's settings. Unless it is said below, a deep level stays put while those edges move, so its depth changes by that edge's shift.", "The defect's levels aren't settled, since at a charge of +1 a run didn't finish or didn't settle.", "The study goes on without counting those runs of the defect, so none of the numbers below is settled. As the Fermi level rises through the gap, the defect's charge goes from +2 to 0, then −1, then −2. (+2/0) lies 0.20 eV above the valence-band top and 3.56 eV below the conduction-band bottom. It takes more than one electron at once (negative U), and there the charge +1 lies 0.14 eV higher. (0/−1) lies 0.81 eV above the valence-band top and 2.94 eV below the conduction-band bottom. (−1/−2) lies 3.11 eV above the valence-band top and 0.64 eV below the conduction-band bottom.", "At a charge of +2, with two unpaired electrons and 94% of the atoms' spin on one V, it has 4 O at 2.14 to 2.32 Å and 2 Se at 2.56 to 2.62 Å, where La had 6 O at 2.51 to 2.61 Å and 2 Se at 3.05 to 3.24 Å (of which 2 O are now 3.25 Å away), and lies 0.8 Å off the site, and one Se atom has moved 1.5 Å away from the defect's site, and two Se have formed a bond of 2.46 Å. At a charge of 0, with two unpaired electrons and 94% of the atoms' spin on one V, it has 2 O at 2.13 Å and 2 Se at 2.41 to 2.44 Å, where La had 6 O at 2.51 to 2.61 Å and 2 Se at 3.05 to 3.24 Å (of which 4 O are now 2.83 to 3.24 Å away), and lies 1.0 Å off the site. At a charge of −1, with three unpaired electrons and 97% of the atoms' spin on one V, it has 3 O at 2.28 to 2.76 Å and 2 Se at 2.56 Å, where La had 6 O at 2.51 to 2.61 Å and 2 Se at 3.05 to 3.24 Å (of which 3 O are now 2.79 to 3.13 Å away), and lies 0.8 Å off the site. At a charge of −2, with four unpaired electrons and 90% of the atoms' spin on one V, it has 2 O at 2.30 Å and 2 Se at 2.51 to 2.62 Å, where La had 6 O at 2.51 to 2.61 Å and 2 Se at 3.05 to 3.24 Å (of which 4 O are now 2.94 to 3.29 Å away), and lies 1.0 Å off the site.", "Formation energy, not settled: 1.11 eV with the Fermi level in mid-gap (1.79 eV at the valence-band top and −1.40 eV at the conduction-band bottom), under the conditions of growth that favour the defect most, with chemical potentials, counted from the elements at 0 K, of −1.92 eV for V and −5.48 eV for La, in equilibrium with solid SiO₂ from the Materials Project, solid V₂O₃ from the Materials Project, solid V₅Se₈ from the Materials Project and solid V₃Se₄ from the Materials Project. Where the energy is below zero, the defect would form until it had moved the Fermi level.", "At a charge of 0 the defect can capture an electron from the conduction-band bottom, which frees 2.94 eV. Its luminescence isn't settled, since its levels aren't, so these numbers are only for information. The atoms then move, by 3.3 amu^½ Å in mass-weighted distance, and give 0.79 eV to phonons, so the emission peaks at 2.15 eV. Of that relaxation, 0.29 eV is the correction for the cell's size, mostly for the ions' polarisation beyond it. The motion and its forces are only those within the cell. By the forces that set off that motion, the phonons' mean energy is 48 meV, and so the Huang–Rhys factor is 17. That makes the band 0.46 eV wide at half its height in the cold, and 0.54 eV at 300 K. The two states' parabolas cross 1.5 eV up, which is the classical barrier to capture without light. Any error in HSE06's gap passes into these energies.", "At a charge of +1 and −1 at least one starting structure didn't settle, or rearranged the whole cell, and is left out. Where V has a partly filled d or f shell, its levels are less sure, since r²SCAN misplaces such a shell. Much of the conduction-band bottom lies on La, whose 4f levels r²SCAN misplaces, so the defect's levels are less sure than usual. That near the valence-band top, and at so high a charge, (+2/0) may not lie in the gap at all, given the error of the correction for the cell's size."]}, "run_times": {"this_property": ["Our DFT code, r²SCAN single point (32 atoms, 16 k-points): 63 s on 4 vCPUs (AMD EPYC 7R43).", "Our DFT code, HSE06 single point (32 atoms, 16 k-points): 3.7 min on 16 vCPUs (Intel Xeon).", "Our DFT code, r²SCAN single point with band energies (32 atoms, 54 k-points, bands at 4 k-points): 17 s on 16 vCPUs (Intel Xeon).", "Our DFT code, r²SCAN DFPT Γ-point phonons, permittivity and Born charges with their ground state (32 atoms, 36 k-points, further k-points of its own for the field's response): 3.6 min on 16 vCPUs (AMD EPYC).", "pydefect, finite-size charge corrections, 32 runs: 2 to 4 s each on 4 vCPUs (AMD EPYC), summing to 86 s.", "Its runs, timed or not, include those on the perfect crystal, and any on an element, but not those behind its hull of competing phases."]}}